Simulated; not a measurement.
{"formula": "SrMgCoF6", "space_group": "P-31c", "property": "lattice thermal conductivity", "of": {"temperature_K": 600}, "method": {"name": "the phonons' Boltzmann equation with three-phonon, four-phonon and isotope scattering but none by spins, and wave-like tunnelling between branches, on forces from r²SCAN+U", "program": "The DFT code, phono3py 4.13 and FourPhonon 1.3, with our own scripts for the force constants", "known_error": "In our tests near 300 K, some in PBEsol, crystals that were too anharmonic for this method or had imaginary modes came out at 0.3 to 4 times the measured value."}, "notes": ["The crystal is taken as perfectly ordered, and any mixing of its elements on one kind of site, as in a solid solution, would usually lower the conductivity, and greatly if their masses differ widely.", "The forces are those of the ferromagnetic state that was calculated, at 0 K. Heat that the spins carry is left out, and so is their scattering of phonons. That scattering would lower the lattice's part, above all where the spins are disordered. In our test at 300 K, MnF₂, MnO and MnTe, and NiO and Fe₂O₃ with a U, came out at 0.7 to 1.4 times their measured conductivities, but Cr₂O₃ at 3.4 times.", "Wavevectors q are in the reciprocal axes of the conventional cell.", "The remaining notes are on the crystal's structure and ground state.", "In our tests on five chlorides and bromides, the gap in r²SCAN with a U was up to 1.5 eV too narrow. We have tested no fluoride, whose gap may be several eV too narrow.", "r²SCAN+U can choose the wrong magnetic order, or give one to a crystal that really has none."], "caution": "Some of these results are doubtful; see the notes after them.", "structure": {"cell": {"a": 5.3, "c": 10.347}, "sites": [["Sr", "2b", 0, 0, 0], ["Mg", "2c", "1/3", "2/3", 0.25], ["Co", "2d", "2/3", "1/3", 0.25], ["F", "12i", 0.0083, 0.3667, 0.1446]], "relaxed_in": "r²SCAN+U (U = 2.3 eV on Co)", "starting_structure": "a calculated one from the Alexandria database"}, "values": {"conductivity_W_per_m_K": null}, "ground_state": {"method": "r²SCAN+U", "program": "dft", "energy_above_hull_meV_per_atom": 25, "magnetic_order": "ferromagnetic", "kind_of_order_is_decided_in_this_method": false}, "notes_on_the_results": {"notes": ["The conductivity isn't settled, since in displacements as large as thermal motion's at 600 K the cubic forces are 30.9% of the harmonic ones, and we trust force constants of the lattice at rest only up to 30%. Its phonons' widths are on average 6.5% of their frequencies. The fitted force constants give no imaginary phonon.", "The solution itself came to 2.14 W/(m K), as a mean over directions. That and the figures below may be far off, and count as no values. In our tests, crystals that were too anharmonic mostly came out at 0.4 to 0.9 times their measured conductivities, but CuI at 4 times. The force constants were fitted to the forces in 78 randomly displaced supercells, with Born charges found by perturbation theory with PBEsol+U, on the crystal as relaxed in that, with a U of 3.32 eV on Co.", "By direction, the solution came to 2.31 W/(m K) in the plane of a and b, and 1.79 along c.", "The heat capacity is 2.84 MJ/(m³ K). In displacements as large as classical thermal motion's, the cubic forces are 31% of the harmonic ones. The strongest bonds set that figure, which says little of a loosely held atom. Over all the modes, most of which carry little heat, the phonons' widths are on average 6.5% of their frequencies. Four-phonon collisions make 16% of the scattering of those that carry the heat.", "Half of the heat is carried by phonons below 56 cm⁻¹, and nine tenths below 153, in a spectrum that reaches 526. Half is carried by free paths of over 9.8 nm, in modes that hold 0.80% of the heat capacity. Half is carried by phonons that are faster than 2.7 km/s, and half by those that live longer than 3.3 ps. These medians follow whichever modes still carry the heat, so more scattering can raise them.", "By frequency, in steps of 50 cm⁻¹ from zero, the shares of the heat are 43, 39, 8, 4, 1 and 1%, with 4% above 300. By branch, counted from the lowest at each wavevector, the first 6 carry 21, 24, 21, 7, 6 and 2%, and the other 48 together 19%.", "These are the 8 modes with the largest shares of the heat on this mesh of 405 wavevectors, each with its number of equivalent wavevectors, its frequency, speed and lifetime, and their joint share: branch 3 at q = (1/9, 0, 0), ×6, 45 cm⁻¹, 5.5 km/s, 7.6 ps, 6.7%; branch 1 at q = (1/9, 0, 1/5), ×12, 25 cm⁻¹, 2.7 km/s, 18 ps, 6.6%; branch 2 at q = (1/9, 0, 1/5), ×12, 30 cm⁻¹, 3.5 km/s, 9.1 ps, 5.3%; branch 3 at q = (1/9, 0, 1/5), ×12, 57 cm⁻¹, 5.1 km/s, 3.7 ps, 4.7%; branch 2 at q = (1/9, 0, 0), ×6, 29 cm⁻¹, 3.5 km/s, 12 ps, 4.4%; branch 2 at q = (2/9, 0, 1/5), ×12, 54 cm⁻¹, 3.6 km/s, 4.3 ps, 2.1%; branch 2 at q = (1/9, 0, 2/5), ×12, 48 cm⁻¹, 3.8 km/s, 3.9 ps, 2.1%; branch 1 at q = (1/9, 0, 0), ×6, 19 cm⁻¹, 2.1 km/s, 15 ps, 2.1%. The modes nearest Γ also stand for the longer waves that the mesh misses, so their shares, and those of the lowest frequencies, depend on the mesh. The four-phonon rates are sampled at random, so the lifetime and share of a mode that is scattered mostly that way can be far off.", "It would be 15% higher without four-phonon scattering, the same with one isotope of each element, and the same by relaxation times. Tunnelling between modes gives 27% of it, or 0.57 W/(m K), which is left out of the shares of the heat above. Our own correction for the longest sound waves, which phono3py's mesh samples poorly, gives 10% of the conductivity. In grains of 100 nm, whose walls scatter every phonon, it is 1.89 W/(m K), or 88% as much. That includes 0.57 W/(m K) of tunnelling, which was calculated again with the walls' scattering added to the modes' widths. Of the heat in those grains, tunnelling aside, half is carried below 58 cm⁻¹ and nine tenths below 164, and the lowest three branches carry 60%. With tunnelling, the conductivity within such a grain is 2.04 W/(m K) along a, 2.04 along b and 1.60 along c. Tunnelling isn't calculated again for the mean values without four-phonon scattering and with one isotope of each element, but is held at 0.57 W/(m K).", "By the fitted force constants, the lowest optical mode at Γ is 87 cm⁻¹, moving the atoms mostly perpendicular to c, with 59% of its kinetic energy on F, 31% on Co and 11% on Mg; and the lowest mode of the waves that double the cell, at M, is 32 cm⁻¹, moving the atoms mostly perpendicular to c, with 47% of its kinetic energy on Sr, 33% on F and 15% on Co. Under 40 cm⁻¹ the fit can be off by tens of cm⁻¹, and can hide a weak instability. A mode can be low because its atoms are heavy, so these shares needn't show which atom is held most loosely.", "At 600 K its phonons are strongly damped. Heat then also shifts their frequencies, which is left out, and can change the value by a third or more.", "A separate calculation of its harmonic spectrum, by frozen waves, found no imaginary mode at its own wavevectors.", "The remaining notes are on the crystal's structure and ground state.", "The magnetic order is undecided, since the lowest states are too close to rank with confidence."]}, "run_times": {"this_property": ["Drawing of randomly displaced supercells: 2 s on 4 vCPUs (AMD EPYC).", "r²SCAN+U single point, 82 runs (spin-polarised): from 17 s (54 atoms, 6 k-points) to 74 s (72 atoms, 2×2×2 k-mesh) on 16 vCPUs (AMD EPYC), summing to 59 min.", "PBEsol+U single point, 5 runs (18 atoms, spin-polarised): from 8 s (32 k-points, light settings) to 22 s (196 k-points) on 4 vCPUs (AMD EPYC), summing to 61 s.", "PBEsol+U search for the lowest filling of the orbitals, 2 runs (18 atoms, 12 k-points, spin-polarised, light settings): 5 to 44 s each on 4 vCPUs (AMD EPYC).", "PBEsol+U relaxation (18 atoms, 48 k-points, spin-polarised, 5 steps): 21 s on 4 vCPUs (AMD EPYC).", "PBEsol+U single point with band energies (18 atoms, 196 k-points, bands at 36 k-points, spin-polarised): 12 s on 16 vCPUs (AMD EPYC).", "PBEsol+U single point with band energies (18 atoms, 196 k-points, bands at 9 k-points, spin-polarised): 22 s on 4 vCPUs (AMD EPYC).", "PBEsol+U DFPT permittivity and Born charges with their ground state (18 atoms, 48 k-points, spin-polarised): 98 s on 16 vCPUs (AMD EPYC).", "phono3py and FourPhonon, phonon Boltzmann transport with three-phonon scattering and randomly sampled four-phonon processes, after a fit of force constants to given forces (18 atoms, 405 three-phonon q-points): 3.3 min on 16 vCPUs (AMD EPYC).", "Together these used 17 vCPU-hours."]}}